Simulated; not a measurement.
{"formula": "Sr2CuTeO6", "space_group": "I4/m", "property": "electronic permittivity and Born charges", "method": {"name": "HSE06 perturbation theory, with the ions held, on the structure from r²SCAN, in its magnetic order and averaged over that order's domains", "program": "dft", "known_error": "In our tests of HSE06 on 15 magnetic insulators, beside four in which it gave no value or didn't finish, the electronic permittivity was typically 6% from the measured one, and no crystal's mean error was much over 10%, except in two compounds of Eu, whose values were 20 and 51% too high."}, "notes": ["The indices and the reflectance, at normal incidence, hold well below the gap and above the vibrations, and the polarisability is by Clausius and Mossotti's relation. A single permittivity is a mean over directions, and the single index and the reflectance follow from the mean electronic permittivity. The principal indices are listed lowest first, and the birefringence is their spread.", "Tensors have x along a and y in the plane of a and b, and a Born tensor is that of the atom at its site's listed position, with a row for each direction of the field. An element's sites are numbered in the structure's order.", "The structure's stability wasn't tested in HSE06.", "The values leave out spin–orbit coupling.", "The remaining notes are on the crystal's structure and ground state.", "r²SCAN can choose the wrong magnetic order, or give one to a crystal that really has none."], "caution": "Some of these results are doubtful; see the notes after them.", "structure": {"cell": {"a": 5.415, "c": 8.564}, "sites": [["Sr", "4d", 0, 0.5, 0.25], ["Cu", "2a", 0, 0, 0], ["Te", "2b", 0, 0, 0.5], ["O", "4e", 0, 0, 0.2762], ["O", "8h", 0.2017, 0.3025, 0]], "relaxed_in": "r²SCAN", "starting_structure": "a measured one from the Crystallography Open Database"}, "values": {"electronic_permittivity": 3.92, "refractive_index": 1.98, "principal_refractive_indices": [1.937, 2.001, 2.001], "birefringence": 0.064, "reflectance_below_the_gap": 0.108, "electronic_polarisability_Å3_per_formula_unit": 14.8, "electronic_permittivity_tensor": [[4.0, 0, 0], [0, 4.0, 0], [0, 0, 3.75]], "born_charges_e": [{"site": "Sr", "mean": 2.55, "tensor": [[2.46, -0.03, 0], [0.03, 2.46, 0], [0, 0, 2.75]]}, {"site": "Cu", "mean": 2.42, "tensor": [[2.7, 0.2, 0], [-0.2, 2.7, 0], [0, 0, 1.85]]}, {"site": "Te", "mean": 5.15, "tensor": [[5.49, -0.52, 0], [0.52, 5.49, 0], [0, 0, 4.47]]}, {"site": "O1", "mean": -2.06, "tensor": [[-1.84, 0.03, 0], [-0.03, -1.84, 0], [0, 0, -2.5]]}, {"site": "O2", "mean": -2.14, "tensor": [[-2.44, -0.67, 0], [-0.83, -2.28, 0], [0, 0, -1.7]]}]}, "ground_state": {"method": "r²SCAN", "program": "dft", "energy_above_hull_meV_per_atom": 0, "magnetic_order": "antiferromagnetic"}, "notes_on_the_results": {"notes": ["Where the gap without exact exchange is narrow or closed, as it is here, HSE06's electronic permittivity can be far off.", "The remaining notes are on the crystal's structure and ground state.", "Without a U, the gap in r²SCAN of a compound with moments on an open d shell can be several times too narrow."]}, "run_times": {"this_property": ["HSE06 single point (20 atoms, 32 k-points, spin-polarised): 27 s on 16 vCPUs (AMD EPYC).", "HSE06 DFPT permittivity and Born charges with their ground state (20 atoms, 32 k-points, spin-polarised): 15 min on 32 vCPUs (AMD EPYC).", "Together these used 8.1 vCPU-hours."]}}